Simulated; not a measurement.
{"formula": "La2CoSn4", "space_group": "Amm2", "property": "orbital make-up of the electronic states", "method": {"name": "r²SCAN, with Löwdin's projections of the states", "program": "our DFT code", "known_error": "In our tests on 61 crystals, our DFT code and VASP agreed within 0.05 eV on a centre and 1 point on a share nine times in ten, but another choice of orbitals often changes a share by 10 to 60% of itself, and typically moves a centre by 0.1 eV, or by 0.3 for an early metal's d and 0.7 for a metal's p."}, "notes": ["Our DFT code projects the states on free atoms' orbitals, made orthogonal by Löwdin's method, and our own script averages over energy, so counts and shares are approximate.", "A shell's centre is the mean energy of the middle 80% of its filled states, over all its element's atoms, and its marks are the means around their 10% and 90% points. Its count includes its share of the bonds, so a formally empty shell has one too.", "Energies are from the Fermi level, and states are counted down to −12 eV, or −17 for La 5d, Sn 5s and Sn 5p. A shell may have gaps between its marks, so its centre is a mean and needn't be a level. Weight in a distant band can pull a mark far out, and the centre too.", "Densities of states are of both spins, and are converged to about 5%, except beside narrow peaks and in dips. Those at the Fermi level are averaged over about 0.1 eV, so beside a steep edge they take in its tail.", "The rest of the states lies in shells that aren't named, such as most elements' outer s, or in no orbital, as between the atoms. Most metals' empty p shells aren't projected on, so their neighbours' counts and shares take in part of that weight.", "The d shell of La is wide enough to take in part of the neighbours' states, so its weight in the filled states and at the Fermi level can be too high.", "The f shell of La is empty in the free atom, so its count is mixed in from other states, and its weight in the filled states and at the Fermi level depends much on the projection.", "These states are calculated without spin–orbit coupling, which would split Sn 5p.", "The remaining notes are on the crystal's structure and ground state.", "r²SCAN puts the magnetic metals Cr, Fe and Co too low in energy beside many of their compounds, so one that has been made can seem unstable, most of all where that element is among its competing phases.", "r²SCAN can give a metal moments that are too large, or that the real one lacks, and can choose the wrong order."], "caution": "The crystal's structure or ground state is in some doubt; see the notes after the results.", "values": {"filled_shells": {"La 5d": {"electrons_per_atom": 2.2, "centre_eV": -2.06, "lower_mark_eV": -6.9, "upper_mark_eV": -0.4}, "La 4f": {"electrons_per_atom": 0.1, "centre_eV": -1.37, "lower_mark_eV": -4.6, "upper_mark_eV": -0.2}, "Co 3d": {"electrons_per_atom": 7.9, "centre_eV": -1.98, "lower_mark_eV": -3.3, "upper_mark_eV": -0.6}, "Sn 5s": {"electrons_per_atom": 1.4, "centre_eV": -7.31, "lower_mark_eV": -9.1, "upper_mark_eV": -3.7}, "Sn 5p": {"electrons_per_atom": 2.7, "centre_eV": -2.36, "lower_mark_eV": -5.9, "upper_mark_eV": -0.7}}, "states_at_the_fermi_level_per_eV_per_atom": 0.4, "mean_states_per_eV_per_atom_in_ranges_from_the_fermi_level": {"−1.5 to 0 eV": 0.85, "−0.3 to 0 eV": 0.43, "0 to 0.3 eV": 0.43, "0 to 1.5 eV": 0.52}, "shares_at_the_fermi_level_percent": {"La 5d": 33, "Sn 5p": 29, "Co 3d": 27, "La 4f": 5, "Sn 5s": 4, "the rest": 3}, "states_at_the_fermi_level_per_eV_per_atom_of_its_element": {"La 5d": 0.46, "La 4f": 0.066, "Co 3d": 0.76, "Sn 5s": 0.026, "Sn 5p": 0.2}}, "structure": {"cell": {"a": 4.536, "b": 4.572, "c": 17.931}, "sites": [["La", "2a", 0, 0, 0], ["La", "2b", 0.5, 0, 0.211], ["Co", "2a", 0, 0, 0.7958], ["Sn", "2a", 0, 0, 0.3623], ["Sn", "2a", 0, 0, 0.6541], ["Sn", "2b", 0.5, 0, 0.551], ["Sn", "2b", 0.5, 0, 0.8605]], "relaxed_in": "r²SCAN", "starting_structure": "a calculated one from the Materials Project"}, "ground_state": {"method": "r²SCAN", "program": "our DFT code", "energy_above_hull_meV_per_atom": 6, "magnetic_order": "antiferromagnetic"}, "notes_on_the_results": {"notes": ["Within 1.5 eV of the Fermi level the density of states, per eV and atom and averaged over about 0.1 eV, is highest (1.15) at the lower end of that range. Within 1.5 eV of the Fermi level it is lowest (0.39) at +0.90 eV.", "The remaining notes are on the crystal's structure and ground state.", "In its magnetic order, a distortion shifts atoms by up to 0.03 Å, which is averaged out in the structure that is given."]}, "run_times": {"this_property": ["Our DFT code, r²SCAN single point with density of states (14 atoms, 128 k-points, 960-point k-mesh for the density of states, spin-polarised): 3.7 min on 16 vCPUs (AMD EPYC)."]}}